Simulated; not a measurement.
{"material": "PtSn₄ on ZnO(0001)", "family": "contacts to zinc oxide and gallium oxide", "design": {"semiconductor": "ZnO", "face": "(0001)", "contact": "PtSn4"}, "name": "PtSn₄ on ZnO(0001)", "semiconductor": "ZnO", "semiconductor_face": "(0001)", "contact": "PtSn4", "contact_structure": "relaxed from COD 1522862", "contact_space_group": "Ccce", "spin": "none, so any magnetic order is left out", "terminating_element": null, "segregated_element": null, "method": "Periodic cells of alternating semiconductor and contact, each with two interfaces and its own orientation of the contact, which takes the strain. The learned potential PET-MAD chose each cell's endings and arrangement. Our DFT code then relaxed all but the semiconductor's middle in r²SCAN (PAW, 480 eV). A barrier joins r²SCAN's Fermi level to the bulk's HSE06 band edges through the electrostatic potential in that middle, with spin–orbit coupling in the valence edge. It is the named face's, and the interface energy is the mean of that face's and the opposite one's. The interface energy is against the bulk semiconductor and the strained contact, whose strain energy is the learned potential's, at the chemical potentials given, which are in the middle of any range that is left free, and against the pure element for any added atoms. That with no reservoir has each cell at the potentials that favour it least, of those that the two crystals allow. A relaxation has settled once its forces are under 0.12 eV/Å and the next step promises under 0.03 eV, or once they are under 0.35 eV/Å and two steps have gained under 0.03 eV.", "check_against_measurements": {"summary": "This method failed its comparison with measurements on such contacts. Against published electron barriers of 28 contacts on ZnO and β-Ga₂O₃, it was 0.57 eV off (root mean square), and 0.28 eV too low on average. The difference between two contacts was 0.75 eV off, which is worse than the 0.25 eV of predicting none, as it makes barriers vary with the metal far more than measured ones do. Compounds and interface energies are unchecked. That comparison came before the search was made to favour stoichiometric faces, and a rerun of most of its cases was still worse than predicting none. The calculated gaps of ZnO and β-Ga₂O₃ are only 2.50 and 4.19 eV, against a measured 3.35 (as quoted in Allen's thesis, University of Canterbury, 2008) and 4.88 (as quoted by Mock et al., Physical Review B 96, 245205, 2017), so hole barriers are probably too low. So these values are this method's, and aren't known to be a real contact's.", "properties": {}}, "notes": ["with one cell, the barrier is that of the arrangement found, and another search could give a different one", "on this polar face the barrier is rough, as the potential's slope in the semiconductor's middle is followed in a straight line to the face", "every interface is clean and at 0 K; the search lets the outer 3 to 4 Å of each crystal mix, which for a reactive metal can take up most or all of the contact, as that may be only 11 Å thick", "the search is short and can miss the lowest arrangement, and the barriers have no image lowering or band bending", "the k-mesh is shifted to leave out the zone's centre, so states at a band's very edge aren't sampled; a negative barrier means that the Fermi level lies in the band, and its size is rough", "VASP supplied the band edges' small steps from the k-mesh to the true extrema, and the spin–orbit shift", "in choosing the cells, any more or less O than a stoichiometric face has was priced at whichever end of the semiconductor's range of chemical potentials favours it least", "the search could add or remove outer atoms, so the element that meets the contact needn't be the one that usually ends this face"], "caution": "Some of these results are doubtful; see the notes after them.", "electron_barrier_eV": -0.26, "hole_barrier_eV": 2.76, "hse06_band_gap_eV": 2.5, "interface_energy_J_per_m2": 1.37, "interface_energy_with_no_reservoir_J_per_m2": 1.41, "values_are": "means over the cells", "cells_without_a_result": 0, "barrier_standard_error_eV": 0.27, "barrier_standard_error_is": "from the 0.27 eV by which such a contact's cells usually scatter", "chemical_potentials_against_the_elements_eV": {"Zn": -1.64, "O": -1.64, "Pt": -0.8, "Sn": -0.2}, "cells": [{"contact_face": "(001)", "contact_strains_percent": [0.1, -2.5], "area_angstrom2": 36.3, "formula": "O36Pt6Sn23Zn36", "electron_barrier_eV": -0.26, "hole_barrier_eV": 2.76, "interface_energy_J_per_m2": 1.37, "rough_electron_barrier_at_the_opposite_face_eV": 0.36, "k_mesh": [6, 6, 1], "largest_force_eV_per_angstrom": 0.077, "relaxation_settled": true, "thickest_mixed_layer_angstrom": 0.0, "contact_atoms": 29, "contact_atoms_over_3.6_angstrom_from_the_semiconductors": 23, "structure_from_the_learned_potential": {"lattice_angstrom": [[6.478, 0.0, 0.0], [-3.239, 5.61, 0.0], [4.472, 1.392, 44.486]], "species": ["Sn", "Sn", "Pt", "Pt", "Sn", "Sn", "Sn", "O", "O", "O", "O", "Zn", "Zn", "Zn", "Zn", "O", "O", "O", "O", "Zn", "Zn", "Zn", "Zn", "O", "O", "O", "O", "Zn", "Zn", "Zn", "Zn", "O", "O", "O", "O", "Zn", "Zn", "Zn", "Zn", "O", "O", "O", "O", "Zn", "Zn", "Zn", "Zn", "O", "O", "O", "O", "Zn", "Zn", "Zn", "Zn", "O", "O", "O", "O", "Zn", "Zn", "Zn", "Zn", "O", "O", "O", "O", "Zn", "Zn", "Zn", "Zn", "O", "O", "Zn", "O", "O", "Zn", "Zn", "Zn", "Sn", "Sn", "Sn", "Pt", "Sn", "Sn", "Sn", "Sn", "Pt", "Sn", "Sn", "Sn", "Sn", "Sn", "Pt", "Sn", "Sn", "Sn", "Sn", "Pt", "Sn", "Sn"], "cartesian_positions_angstrom": [[5.77, -0.173, -18.254], [0.06, 5.746, -16.059], [-1.886, 5.428, -14.21], [0.747, 3.961, -14.16], [5.556, 0.106, -12.879], [-1.504, 3.065, -12.91], [2.114, 2.069, -12.86], [3.096, 5.597, -10.837], [1.676, 2.662, -10.794], [-1.555, 2.919, -10.756], [3.264, 0.036, -10.672], [-1.635, 4.827, -10.168], [1.514, 4.558, -10.127], [-0.001, 1.845, -10.111], [3.366, 1.845, -10.053], [-0.009, 1.865, -8.161], [-1.646, 4.704, -8.18], [1.61, 4.634, -8.158], [3.264, 1.886, -8.104], [-0.005, 5.601, -7.529], [3.206, 5.596, -7.51], [-1.604, 2.85, -7.501], [1.62, 2.779, -7.489], [-0.01, -0.001, -5.543], [4.861, 2.815, -5.537], [-0.005, 5.61, -5.552], [1.616, 2.797, -5.529], [1.608, 4.671, -4.901], [3.244, 1.866, -4.905], [-1.624, 4.684, -4.899], [-0.007, 1.866, -4.897], [1.619, 4.675, -2.929], [3.239, 1.87, -2.929], [-1.619, 4.675, -2.929], [0.0, 1.87, -2.929], [0.0, 0.0, -2.296], [4.858, 2.805, -2.296], [0.0, 5.61, -2.296], [1.619, 2.805, -2.296], [0.0, 0.0, -0.316], [4.858, 2.805, -0.316], [0.0, 5.61, -0.316], [1.619, 2.805, -0.316], [1.619, 4.675, 0.316], [3.239, 1.87, 0.316], [-1.619, 4.675, 0.316], [0.0, 1.87, 0.316], [1.619, 4.675, 2.296], [3.239, 1.87, 2.296], [-1.619, 4.675, 2.296], [0.0, 1.87, 2.296], [0.0, 0.0, 2.929], [4.858, 2.805, 2.929], [0.0, 5.61, 2.929], [1.619, 2.805, 2.929], [0.003, 0.008, 4.917], [4.856, 2.809, 4.928], [-0.003, 5.624, 4.929], [1.627, 2.81, 4.922], [1.622, 4.682, 5.502], [3.238, 1.879, 5.532], [-1.623, 4.681, 5.519], [0.006, 1.875, 5.504], [1.629, 4.69, 7.495], [0.025, 1.875, 7.497], [-1.63, 4.688, 7.53], [3.231, 1.893, 7.554], [-1.584, 2.81, 8.07], [0.008, 5.604, 8.068], [1.598, 2.844, 8.12], [6.464, 0.021, 8.134], [-1.565, 2.778, 10.087], [0.002, 5.621, 10.085], [3.242, 1.895, 10.406], [6.453, 0.029, 10.128], [1.614, 2.866, 10.149], [-1.634, 4.688, 10.643], [0.038, 1.879, 10.889], [1.608, 4.72, 10.894], [-1.585, 4.152, 13.199], [1.426, 5.166, 13.597], [0.369, 1.525, 13.643], [2.491, 0.31, 15.064], [2.876, 2.95, 14.972], [-0.753, 3.311, 16.045], [0.815, 0.761, 17.17], [4.401, 0.056, 17.059], [0.761, 3.322, 18.35], [3.299, 2.601, 18.137], [-1.426, 4.562, 19.371], [3.172, 2.933, 22.046], [1.575, 5.009, 20.472], [0.401, 1.702, 20.497], [2.508, 0.367, 21.502], [1.724, 3.594, 24.673], [-0.493, 3.549, 22.692], [2.001, 0.677, 24.054], [6.478, 0.235, 26.064], [2.618, 3.45, 27.231], [1.032, 5.2, 28.664], [4.724, 3.224, 28.815]]}, "structure_relaxed_in_r2scan": {"lattice_angstrom": [[6.478, 0.0, 0.0], [-3.239, 5.61, 0.0], [4.512, 1.438, 44.437]], "species": ["Sn", "Sn", "Pt", "Pt", "Sn", "Sn", "Sn", "O", "O", "O", "O", "Zn", "Zn", "Zn", "Zn", "O", "O", "O", "O", "Zn", "Zn", "Zn", "Zn", "O", "O", "O", "O", "Zn", "Zn", "Zn", "Zn", "O", "O", "O", "O", "Zn", "Zn", "Zn", "Zn", "O", "O", "O", "O", "Zn", "Zn", "Zn", "Zn", "O", "O", "O", "O", "Zn", "Zn", "Zn", "Zn", "O", "O", "O", "O", "Zn", "Zn", "Zn", "Zn", "O", "O", "O", "O", "Zn", "Zn", "Zn", "Zn", "O", "O", "Zn", "O", "O", "Zn", "Zn", "Zn", "Sn", "Sn", "Sn", "Pt", "Sn", "Sn", "Sn", "Sn", "Pt", "Sn", "Sn", "Sn", "Sn", "Sn", "Pt", "Sn", "Sn", "Sn", "Sn", "Pt", "Sn", "Sn"], "cartesian_positions_angstrom": [[5.999, -0.019, -18.213], [0.027, 5.734, -16.024], [-1.929, 5.435, -14.188], [0.789, 3.954, -14.15], [5.534, 0.104, -12.861], [-1.496, 3.063, -12.94], [2.083, 2.063, -12.857], [3.076, 5.596, -10.804], [1.682, 2.653, -10.763], [-1.554, 2.929, -10.759], [3.267, 0.037, -10.609], [-1.649, 4.834, -10.183], [1.509, 4.538, -10.115], [-0.011, 1.851, -10.114], [3.377, 1.862, -10.046], [-0.01, 1.864, -8.152], [-1.654, 4.705, -8.172], [1.606, 4.625, -8.133], [3.272, 1.89, -8.086], [-0.008, 5.6, -7.549], [3.202, 5.596, -7.517], [-1.598, 2.857, -7.504], [1.622, 2.77, -7.491], [-0.014, -0.0, -5.536], [4.863, 2.817, -5.527], [-0.005, 5.608, -5.552], [1.615, 2.795, -5.517], [1.605, 4.671, -4.913], [3.246, 1.865, -4.916], [-1.625, 4.689, -4.91], [-0.008, 1.866, -4.906], [1.619, 4.675, -2.929], [3.239, 1.87, -2.929], [-1.619, 4.675, -2.929], [0.0, 1.87, -2.929], [0.0, 0.0, -2.296], [4.858, 2.805, -2.296], [0.0, 5.61, -2.296], [1.619, 2.805, -2.296], [0.0, 0.0, -0.316], [4.858, 2.805, -0.316], [0.0, 5.61, -0.316], [1.619, 2.805, -0.316], [1.619, 4.675, 0.316], [3.239, 1.87, 0.316], [-1.619, 4.675, 0.316], [0.0, 1.87, 0.316], [1.619, 4.675, 2.296], [3.239, 1.87, 2.296], [-1.619, 4.675, 2.296], [0.0, 1.87, 2.296], [0.0, 0.0, 2.929], [4.858, 2.805, 2.929], [0.0, 5.61, 2.929], [1.619, 2.805, 2.929], [0.004, 0.002, 4.904], [4.858, 2.804, 4.916], [-0.003, 5.621, 4.917], [1.629, 2.808, 4.907], [1.622, 4.68, 5.512], [3.238, 1.879, 5.553], [-1.623, 4.677, 5.527], [0.01, 1.871, 5.514], [1.626, 4.682, 7.488], [0.036, 1.866, 7.49], [-1.626, 4.669, 7.51], [3.241, 1.887, 7.553], [-1.566, 2.798, 8.108], [0.006, 5.592, 8.094], [1.603, 2.84, 8.158], [6.469, 0.008, 8.152], [-1.53, 2.747, 10.103], [-0.012, 5.607, 10.081], [3.264, 1.886, 10.421], [6.454, 0.004, 10.112], [1.63, 2.86, 10.163], [-1.636, 4.662, 10.696], [0.077, 1.835, 10.931], [1.602, 4.727, 10.936], [-1.732, 4.276, 13.247], [1.331, 5.216, 13.593], [0.332, 1.54, 13.666], [2.441, 0.294, 15.14], [2.806, 2.93, 14.886], [-0.699, 3.27, 15.993], [0.794, 0.758, 17.258], [4.372, 0.072, 17.092], [0.752, 3.359, 18.373], [3.3, 2.689, 17.943], [-1.447, 4.483, 19.505], [3.013, 2.97, 22.161], [1.526, 5.045, 20.452], [0.388, 1.628, 20.447], [2.483, 0.379, 21.581], [1.656, 3.707, 24.698], [-0.622, 3.44, 22.714], [2.336, 0.483, 24.188], [6.67, 0.228, 26.057], [2.657, 3.491, 27.223], [1.07, 5.253, 28.6], [4.708, 3.279, 28.844]]}}], "notes_on_the_results": {"notes": ["at electron barriers under 0.37 eV the Fermi level is inside r²SCAN's own conduction band, whose electrons may hold the barrier up"]}, "run_times": ["structure search with the learned potential PET-MAD (101 atoms): 323 s on 16 vCPUs (AMD EPYC).", "r²SCAN relaxation in our DFT code (101 atoms): 126 s on 16 vCPUs (Intel Xeon).", "r²SCAN single point in our DFT code (101 atoms): 626 s on 16 vCPUs (Intel Xeon)."]}